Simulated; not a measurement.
{"formula": "ScCoAl4", "space_group": "Cmcm", "property": "orbital make-up of the electronic states", "method": {"name": "r²SCAN, with Löwdin's projections of the states", "program": "our DFT code", "known_error": "In our tests on 61 crystals, our DFT code and VASP agreed within 0.05 eV on a centre and 1 point on a share nine times in ten, but another choice of orbitals often changes a share by 10 to 60% of itself, and typically moves a centre by 0.1 eV, or by 0.3 for an early metal's d and 0.7 for a metal's p."}, "notes": ["Our DFT code projects the states on free atoms' orbitals, made orthogonal by Löwdin's method, and our own script averages over energy, so counts and shares are approximate.", "A shell's centre is the mean energy of the middle 80% of its filled states, over all its element's atoms, and its marks are the means around their 10% and 90% points. Its count includes its share of the bonds, so a formally empty shell has one too.", "Energies are from the Fermi level, and states are counted down to −12 eV, or −17 for Sc 3d and Al 3p. A shell may have gaps between its marks, so its centre is a mean and needn't be a level. Weight in a distant band can pull a mark far out, and the centre too.", "Densities of states are of both spins, and are converged to about 5%, except beside narrow peaks and in dips. Those at the Fermi level are averaged over about 0.1 eV, so beside a steep edge they take in its tail.", "The rest of the states lies in shells that aren't named, such as most elements' outer s, or in no orbital, as between the atoms. Most metals' empty p shells aren't projected on, so their neighbours' counts and shares take in part of that weight.", "The d shell of Sc is wide enough to take in part of the neighbours' states, so its weight in the filled states and at the Fermi level can be too high.", "The remaining notes are on the crystal's structure and ground state.", "r²SCAN puts the magnetic metals Cr, Fe and Co too low in energy beside many of their compounds, so one that has been made can seem unstable, most of all where that element is among its competing phases."], "structure": {"cell": {"a": 3.957, "b": 15.045, "c": 6.424}, "sites": [["Sc", "4c", 0, 0.3763, 0.25], ["Co", "4c", 0, 0.726, 0.25], ["Al", "4a", 0, 0, 0], ["Al", "4c", 0, 0.5743, 0.25], ["Al", "8f", 0, 0.1878, 0.0508]], "relaxed_in": "r²SCAN", "starting_structure": "a calculated one from the Alexandria database"}, "values": {"filled_shells": {"Sc 3d": {"electrons_per_atom": 1.9, "centre_eV": -1.95, "lower_mark_eV": -5.1, "upper_mark_eV": -0.4}, "Co 3d": {"electrons_per_atom": 8.1, "centre_eV": -1.69, "lower_mark_eV": -3.2, "upper_mark_eV": -0.7}, "Al 3p": {"electrons_per_atom": 2.2, "centre_eV": -3.54, "lower_mark_eV": -7.6, "upper_mark_eV": -0.8}}, "states_at_the_fermi_level_per_eV_per_atom": 0.36, "mean_states_per_eV_per_atom_in_ranges_from_the_fermi_level": {"−1.5 to 0 eV": 0.79, "−0.3 to 0 eV": 0.38, "0 to 0.3 eV": 0.35, "0 to 1.5 eV": 0.43}, "shares_at_the_fermi_level_percent": {"Al 3p": 36, "Co 3d": 27, "Sc 3d": 24, "the rest": 12}, "states_at_the_fermi_level_per_eV_per_atom_of_its_element": {"Sc 3d": 0.52, "Co 3d": 0.58, "Al 3p": 0.19}}, "ground_state": {"method": "r²SCAN", "program": "our DFT code", "energy_above_hull_meV_per_atom": 89, "magnetic_order": "none"}, "notes_on_the_results": {"notes": ["Within 1.5 eV of the Fermi level the density of states, per eV and atom and averaged over about 0.1 eV, is highest (1.53) at −1.25 eV. It stays above half of that from −1.48 to −0.63 eV. Within 1.5 eV of the Fermi level it is lowest (0.25) at +0.80 eV."]}, "run_times": {"this_property": ["Our DFT code, r²SCAN single point with density of states (12 atoms, 486 k-points, 2,890-point k-mesh for the density of states): 22 s on 16 vCPUs (AMD EPYC)."]}}